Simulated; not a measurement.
{"material": "amorphous B₈₀H₂₀ at 2.102 g/cm³", "family": "covalent amorphous films", "design": {"base": "B", "second": "H", "second_percent": 20, "third": null, "third_percent": 0, "fourth": null, "fourth_percent": 0, "packing": 95}, "nominal_atomic_percent": {"B": 80.0, "H": 20.0}, "method": "One cell of this glass, which learned potentials quenched from the melt and DFT then relaxed. One cell's values scatter about the glass's. Springs hindered gas molecules from forming while it was hot, and where there is Si they also hinder any O from bonding to C or H. The density is an input. So fast a quench leaves far more dangling bonds than a real film has, and the composition may really crystallise or unmix. VASP then calculated the cells in r²SCAN+rVV10 at one k-point, without spin. A cell counts as relaxed if no force is over 0.15 eV/Å. A learned potential proposes how the ions follow a strain or a field, and directions in which it slides are pinned. That can leave one cell's modulus a fifth too high. The moduli are Voigt's averages, an upper bound. Neighbours are counted within 0.4 Å of the sum of their covalent radii but not across four-membered rings, and their means are over the atoms other than hydrogen. The mean bond length averages each kind of bond's median, and leaves out bonds to hydrogen. The formation energy is from the elements' crystals and molecules, whose runs had their own cutoff and k-meshes, with no correction. The electrons' responses are plain r²SCAN's. The spectrum is of independent electrons on a finer mesh, with the empty bands raised by HSE06's shift. The index is at 633 nm, from ε∞ in a finite field, with that spectrum's dispersion. A defect's absorption can pull a cell's index below √ε∞.", "check_against_measurements": {"summary": "Against measurements on deposited films, at their measured densities, this method's mean error, and its root-mean-square error in a change, were: Young's modulus 15% high and 31% (9 cases, and 4 with no value); index 31% high and 76% (10 cases, and 7 with no value); dielectric constant κ 4% low and 23% (13 cases, and 1 with no value). Over amorphous materials of all sorts, they were 1% high and 2% for 50 bond lengths, and 1% high and 13% for 53 coordination numbers. The index did no better than predicting no change. No formation energy or thermal conductivity was compared.", "properties": {"Young's modulus": {"bar": "missed, with an error in a change of 31%, against a bar of 22% and 143% for predicting no change", "least_change_taken_as_resolved": "37%"}, "dielectric constant κ": {"bar": "missed, with an error in a change of 23%, against a bar of 15% and 40% for predicting no change", "least_change_taken_as_resolved": "27%"}, "mean bond length": {"bar": "missed, with an error in a change of 2.7% among films, against a bar of 2% and 22% for predicting no change", "least_change_taken_as_resolved": "4%"}, "mean coordination number": {"bar": "missed, with an error in a change of 13% (15% among films), against a bar of 10% and 69% for predicting no change", "least_change_taken_as_resolved": "17%"}}, "failed": {"refractive index": "an error in a change of 76%, against a bar of 3.5% and 18% for predicting no change"}}, "caution": "Some of these results are doubtful; see the notes after them.", "atoms_in_the_cell": {"B": 91, "H": 23}, "density_g_per_cm3": 2.102, "youngs_modulus_gpa": 242.137, "mean_coordination": 6.154, "mean_bond_length_angstrom": 1.768, "formation_energy_ev_per_atom": 0.145, "pressure_gpa": 7.286, "bulk_modulus_gpa": 130.968, "shear_modulus_gpa": 101.579, "failures": [], "structure_from_the_learned_potential": {"cubic_cell_side_angstrom": 9.265, "positions_angstrom": {"B": [[4.319, 6.852, 5.951], [7.284, 8.858, 1.516], [8.403, 4.084, 5.545], [6.408, 2.228, 4.372], [3.326, 2.809, 0.753], [5.023, 1.316, 2.56], [0.14, 9.208, 9.265], [2.084, 0.55, 6.187], [4.431, 4.553, 3.806], [2.097, 2.909, 3.293], [4.347, 1.336, 0.968], [8.083, 2.047, 0.788], [4.598, 5.176, 5.326], [7.321, 1.984, 7.199], [7.708, 3.31, 4.189], [3.512, 1.454, 3.738], [6.417, 1.396, 5.904], [8.964, 8.894, 1.567], [1.756, 2.658, 1.575], [3.628, 3.659, 5.949], [0.838, 5.642, 8.312], [2.724, 4.527, 3.52], [3.493, 3.163, 4.321], [2.822, 3.094, 7.62], [8.115, 1.017, 2.089], [8.935, 0.63, 4.632], [0.049, 2.771, 4.64], [1.002, 8.211, 8.262], [5.308, 0.67, 9.049], [1.926, 1.63, 7.69], [0.392, 1.622, 8.802], [9.058, 2.007, 7.299], [7.2, 4.175, 8.68], [0.225, 3.026, 0.424], [0.576, 1.501, 5.874], [5.316, 8.092, 6.928], [4.128, 4.171, 1.117], [5.303, 4.409, 2.331], [8.321, 8.82, 7.987], [3.503, 0.308, 5.022], [3.439, 7.729, 4.644], [6.927, 7.766, 7.94], [0.529, 0.407, 2.901], [3.143, 5.407, 6.371], [3.505, 0.496, 2.246], [2.675, 0.052, 7.754], [5.447, 4.039, 6.299], [8.905, 4.483, 8.744], [5.545, 5.722, 6.597], [2.545, 7.02, 6.025], [0.601, 7.899, 2.574], [6.392, 7.841, 2.533], [3.783, 5.26, 2.343], [3.848, 4.093, 8.701], [8.085, 8.044, 4.921], [5.356, 4.617, 7.944], [1.784, 8.233, 6.828], [8.979, 7.022, 3.746], [1.541, 5.723, 6.679], [6.647, 2.913, 0.511], [7.173, 0.573, 4.546], [5.236, 2.811, 1.564], [7.887, 8.224, 6.559], [6.411, 0.348, 2.829], [0.548, 8.471, 4.205], [3.971, 5.726, 8.005], [4.912, 0.42, 6.241], [4.368, 0.016, 7.807], [5.412, 8.238, 8.682], [5.062, 2.838, 3.483], [6.882, 9.072, 9.164], [6.358, 8.393, 4.162], [8.141, 7.314, 2.121], [6.745, 1.527, 8.767], [7.266, 6.985, 3.742], [8.163, 3.514, 7.187], [1.946, 8.435, 5.15], [8.248, 0.706, 6.445], [1.955, 1.294, 2.614], [5.346, 1.595, 7.517], [1.934, 4.043, 6.525], [6.831, 3.23, 5.85], [2.579, 1.247, 1.0], [4.58, 3.08, 7.416], [2.402, 4.883, 7.975], [4.978, 8.37, 5.151], [8.035, 1.714, 3.625], [0.456, 3.267, 6.248], [2.488, 4.242, 1.814], [8.06, 3.852, 0.866], [1.696, 0.529, 9.068]], "H": [[3.43, 7.238, 3.585], [3.528, 8.584, 2.267], [1.577, 7.397, 2.113], [1.96, 5.232, 4.073], [0.524, 3.065, 1.669], [3.727, 6.668, 8.642], [0.956, 6.928, 8.823], [0.22, 5.994, 4.018], [8.169, 6.458, 1.303], [7.555, 4.167, 3.406], [5.019, 7.514, 0.251], [7.219, 6.722, 8.426], [6.665, 6.065, 6.5], [6.826, 5.945, 4.071], [6.37, 5.182, 8.664], [8.124, 4.495, 1.85], [0.34, 5.976, 7.003], [8.434, 5.247, 5.398], [6.285, 5.025, 2.173], [5.455, 7.308, 2.056], [1.707, 4.952, 1.269], [0.907, 3.22, 3.833], [3.674, 6.404, 2.1]]}}, "structure_relaxed_by_dft": {"cubic_cell_side_angstrom": 9.265, "positions_angstrom": {"B": [[4.304, 6.836, 5.937], [7.286, 8.766, 1.554], [8.359, 4.106, 5.5], [6.376, 2.252, 4.407], [3.357, 2.826, 0.74], [5.041, 1.277, 2.534], [0.223, 9.099, 9.241], [2.125, 0.551, 6.147], [4.425, 4.564, 3.81], [2.038, 2.951, 3.249], [4.351, 1.357, 0.973], [7.93, 2.095, 0.894], [4.634, 5.188, 5.357], [7.389, 1.992, 7.228], [7.655, 3.369, 4.14], [3.579, 1.43, 3.696], [6.421, 1.468, 5.954], [8.991, 8.842, 1.534], [1.754, 2.635, 1.533], [3.652, 3.618, 5.936], [0.825, 5.502, 8.352], [2.69, 4.529, 3.536], [3.452, 3.152, 4.306], [2.76, 3.055, 7.474], [8.094, 0.954, 2.098], [8.977, 0.717, 4.578], [0.016, 2.787, 4.54], [1.344, 8.409, 8.297], [5.292, 0.647, 9.054], [1.853, 1.631, 7.537], [0.293, 1.48, 8.716], [9.133, 2.094, 7.215], [7.118, 4.327, 8.654], [0.102, 2.859, 0.418], [0.631, 1.529, 5.798], [5.251, 8.004, 6.954], [4.065, 4.201, 1.136], [5.263, 4.456, 2.3], [8.028, 0.327, 8.094], [3.553, 0.263, 4.975], [3.467, 7.718, 4.585], [6.989, 7.961, 7.907], [0.582, 0.343, 2.83], [3.14, 5.452, 6.388], [3.509, 0.486, 2.226], [2.718, 0.114, 7.747], [5.419, 4.04, 6.313], [8.886, 4.341, 8.633], [5.474, 5.734, 6.78], [2.569, 7.034, 6.035], [0.605, 7.845, 2.622], [6.421, 7.798, 2.613], [3.702, 5.289, 2.33], [3.771, 3.922, 8.675], [8.114, 8.058, 4.975], [5.38, 4.42, 8.036], [1.802, 8.219, 6.8], [8.981, 7.01, 3.811], [1.549, 5.714, 6.726], [6.539, 2.975, 0.484], [7.215, 0.611, 4.648], [5.175, 2.829, 1.55], [7.884, 8.405, 6.606], [6.412, 0.304, 2.836], [0.572, 8.517, 4.211], [3.971, 5.558, 8.201], [4.893, 0.387, 6.234], [4.359, 9.252, 7.821], [5.441, 8.181, 8.668], [5.013, 2.782, 3.5], [6.787, 9.061, 9.265], [6.402, 8.401, 4.234], [8.146, 7.28, 2.169], [6.747, 1.486, 8.76], [7.275, 6.96, 3.867], [8.203, 3.539, 7.133], [1.997, 8.449, 5.11], [8.227, 0.819, 6.294], [1.976, 1.292, 2.604], [5.276, 1.503, 7.488], [1.969, 4.068, 6.383], [6.795, 3.262, 5.812], [2.617, 1.29, 0.965], [4.523, 2.985, 7.372], [2.424, 4.804, 7.933], [4.977, 8.334, 5.159], [7.929, 1.733, 3.597], [0.469, 3.325, 6.144], [2.429, 4.238, 1.821], [8.026, 3.827, 0.804], [1.772, 0.633, 9.014]], "H": [[3.453, 7.209, 3.543], [3.51, 8.572, 2.211], [1.566, 7.284, 2.203], [1.958, 5.231, 4.135], [0.498, 2.877, 1.626], [3.717, 6.533, 8.796], [0.83, 6.542, 8.982], [0.262, 6.015, 4.148], [8.17, 6.386, 1.395], [7.488, 4.208, 3.34], [5.12, 7.382, 0.201], [7.563, 6.962, 8.268], [6.595, 6.092, 6.728], [6.797, 5.946, 4.238], [7.174, 5.543, 8.688], [8.196, 4.52, 1.74], [0.359, 5.982, 7.059], [8.406, 5.275, 5.416], [6.251, 5.059, 2.092], [5.44, 7.263, 2.23], [1.62, 4.906, 1.255], [0.787, 3.312, 3.672], [3.579, 6.421, 2.035]]}}, "notes_on_the_results": {"known_limit": "A later test found that the cells of amorphous B₈₀H₂₀ at 2.102 g/cm³ (a packing of 95) have partly unmixed. On average, B is 96% of the atoms in a cell's richer half and 63% in the other, where a random mix would give about 86% and 74%. The means over the cells may therefore depend on their size, and needn't be a uniform film's. "}, "run_times": ["melt and quenches on learned NEPs in LAMMPS, and an anneal on PET-MAD-S 1.6, 6 runs (114 to 116 atoms): 6,205 to 6,564 s each on 4 vCPUs (AMD EPYC).", "r²SCAN+rVV10 relaxation in VASP, 6 runs (114 to 116 atoms): 349 to 905 s each on 16 vCPUs (AMD EPYC, Intel Xeon).", "r²SCAN response to a field in VASP, 3 runs (114 to 116 atoms): 312 to 834 s each on 16 vCPUs (AMD EPYC, Intel Xeon).", "r²SCAN+rVV10 force constants in VASP, 3 runs (114 to 116 atoms): 403 to 1,521 s each on 16 vCPUs (AMD EPYC, Intel Xeon).", "r²SCAN+rVV10 elastic constants in VASP, 6 runs (114 to 116 atoms): 326 to 847 s each on 16 vCPUs (AMD EPYC, Intel Xeon).", "HSE06 levels in VASP, 4 runs (114 to 116 atoms): 30 to 47 s each on 16 vCPUs (AMD EPYC, Intel Xeon).", "r²SCAN optical spectrum in VASP, 4 runs (114 to 116 atoms): 125 to 150 s each on 16 vCPUs (AMD EPYC, Intel Xeon).", "r²SCAN response to a field in VASP, with no result: 1,708 s on 16 vCPUs (AMD EPYC)."]}